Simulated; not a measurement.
{"material": "amorphous SiO₂/largely crystalline HfO₂ with an oxide layer of 50% Ag and 50% Sn", "family": "dipole layers between amorphous silica and largely crystalline hafnia", "design": {"dopant": "Ag", "codopant": "Sn", "share": 50}, "added_cations_1e14_per_cm2": {"Ag": 3.63, "Sn": 3.63}, "method": "Learned potentials made this structure. NEP89 quenched the two films, and PET-MAD relaxed them, and then, with every mass set to 25 u, melted the middle of the stack at 5000 K, held it at 3200 K for 4.5 ps, cooled it to 1400 K in 9 ps and then to 100 K, and relaxed it. r²SCAN at 500 eV (PAW, Γ point, dipole correction) then relaxed it for up to 12 steps, towards 0.12 eV/Å. Atoms tagged 0 stayed where the potentials put them, and those tagged 2 moved as one body. The undoped stacks' and crystalline oxides' values were calculated beforehand in the DFT code, with the same PAW files. A threshold shift is the vacuum step of a blank, which is the same stack with a layer of HfO₂, less this stack's.", "check_against_measurements": "This method missed its check: for six elements, differences between mean shifts were 0.32 V off, where 0.25 was allowed and predicting no change gives 0.44. That supports a large change's direction, and not its size. The other quantities are unchecked. No measured shift was compared for Ag. No measured shift was compared for Sn.", "limits": "There is no silicon channel, gate metal or fixed charge, and the layer was put at the interface by hand. The potentials have no explicit long-range electrostatics. PET-MAD's energies favour large dipoles more than r²SCAN's do, so it probably exaggerates differences between layers. The slab's free faces can set its gap. The melt's height is fixed by an assumed volume for each oxide, which the added thickness mostly repeats.", "note": "This is one small glass. Its step scatters from glass to glass by 0.6 to 1.2 V, depending on the layer, so only the mean of many is a prediction. A state's shares are as the DFT code divides it among the atoms, and another division would give other shares.", "zero_of_the_shifts": "The blank only adds HfO₂ to HfO₂, which should shift nothing, yet its vacuum step lies 0.26 ± 0.05 V from that of the stack with no layer, for an unknown cause. So the zero of these shifts is unsure by about that much, and those from the blank were mostly more negative than the measured ones.", "threshold_shift_of_all_cells_V": {"mean": -0.548, "standard_error": 0.089, "cells": 108, "mean_from_the_stack_with_no_layer": -0.274}, "r2SCAN": {"vacuum_step_hafnia_less_silica_eV": -0.168, "slab_gap_eV": 2.84, "highest_filled_state_shares": {"O": 0.51, "Si": 0.0, "Hf": 0.03, "Sn": 0.0, "Ag": 0.46}, "lowest_empty_state_shares": {"O": 0.57, "Si": 0.04, "Hf": 0.1, "Sn": 0.18, "Ag": 0.1}, "threshold_shift_V": -1.003, "largest_force_left_eV_per_angstrom": 0.094, "dopants": {"Ag": {"effective_coordination_number": 4.4, "oxygen_bond_angstrom": 2.411, "share_of_its_oxygens_on_Si": 0.39, "share_of_its_oxygens_on_Hf": 0.61}, "Sn": {"effective_coordination_number": 4.82, "oxygen_bond_angstrom": 2.001, "share_of_its_oxygens_on_Si": 0.37, "share_of_its_oxygens_on_Hf": 0.63}}, "Si_O_Si_bridges": 44, "oxygens_on_one_Si": 8, "O_O_bonds": 0}, "structure_from_the_learned_potentials": {"cell_angstrom": [10.5, 10.5, 29.0], "elements": "O O O O O Si Si O O O O O O O Si O O Si O O O Si Si Si Si O O Si O O O Si O Si O O O O O O O Si O O O Si O Si O O Si Si O O Si O Si O O Si Si O O O Si O Si O O Si O Si Hf Hf Hf Hf Hf O O O O Hf O O Hf O Hf Hf Hf O O O O Hf O Hf O O O O O O O O O O O O O O O Hf Hf O Hf O Hf O O O Hf O Hf O O O O Hf O Hf O Hf Hf Hf O O O O O O O O O Hf Sn Sn Ag O Sn O O O Ag O O Ag O Sn Ag O O O", "tags": "111011110011111000011110100010110000011011011000010000010010110001100001212121212122212122111222111222212211211212212212111122111111212212212211111111111111111111", "positions_angstrom": [[3.721, 4.766, 17.919], [2.011, 7.299, 10.376], [2.484, 4.801, 9.98], [6.349, 4.383, 5.816], [6.889, 8.824, 9.489], [2.086, 5.89, 11.224], [1.018, 3.621, 12.428], [5.515, 5.995, 11.56], [3.03, 7.819, 6.168], [0.044, 4.913, 8.547], [10.232, 0.367, 10.045], [8.363, 1.76, 11.707], [7.438, 9.629, 11.93], [7.717, 4.538, 11.268], [3.163, 9.948, 12.254], [4.617, 9.996, 6.337], [5.6, 1.878, 5.822], [1.66, 4.864, 8.603], [2.139, 3.711, 7.571], [3.104, 6.015, 12.406], [7.893, 7.124, 11.401], [7.898, 3.016, 10.767], [2.43, 8.654, 9.539], [7.954, 4.515, 6.08], [6.955, 5.927, 10.909], [3.749, 8.804, 8.517], [10.024, 2.492, 7.502], [2.183, 3.877, 5.95], [6.591, 2.696, 9.919], [4.959, 3.397, 7.896], [10.04, 10.435, 12.706], [9.904, 1.03, 11.511], [3.728, 3.622, 5.52], [8.817, 10.15, 6.217], [9.662, 0.844, 5.485], [1.021, 2.878, 5.354], [1.15, 9.013, 8.515], [5.062, 3.274, 12.395], [6.619, 6.262, 9.273], [2.187, 6.271, 8.008], [0.362, 2.301, 11.745], [3.848, 2.44, 11.741], [5.723, 0.973, 8.295], [9.381, 8.564, 10.018], [2.65, 9.739, 10.708], [6.803, 7.678, 8.367], [1.872, 5.429, 5.541], [10.202, 9.527, 8.999], [5.679, 7.827, 7.198], [3.694, 0.97, 12.34], [5.149, 3.364, 6.268], [10.038, 2.383, 5.874], [9.385, 9.998, 7.718], [8.171, 4.303, 7.696], [5.798, 0.552, 6.713], [4.054, 2.263, 10.108], [9.48, 3.697, 8.444], [8.848, 3.365, 5.334], [0.523, 0.81, 14.984], [4.233, 8.568, 7.003], [7.927, 8.616, 10.778], [9.199, 3.069, 9.838], [7.244, 10.468, 6.333], [8.555, 5.945, 5.564], [9.135, 7.288, 6.283], [2.588, 3.328, 12.159], [5.291, 2.304, 9.089], [8.223, 7.359, 7.642], [0.26, 7.228, 6.461], [1.817, 6.752, 6.496], [8.934, 8.699, 5.482], [0.506, 10.026, 13.998], [1.002, 1.388, 23.23], [4.959, 4.918, 19.582], [3.596, 3.138, 22.145], [8.982, 8.466, 19.1], [8.844, 6.638, 22.121], [4.1, 1.515, 17.623], [2.48, 4.887, 21.849], [8.952, 3.047, 19.994], [7.725, 4.889, 21.837], [10.387, 1.468, 19.451], [4.967, 3.142, 23.618], [7.409, 10.132, 23.655], [6.261, 1.386, 23.241], [0.855, 3.493, 19.279], [3.597, 6.64, 22.142], [7.3, 4.6, 15.863], [8.842, 10.138, 22.12], [2.153, 3.136, 23.666], [8.36, 4.535, 17.832], [0.334, 8.773, 18.225], [4.22, 10.068, 19.935], [6.261, 4.888, 23.238], [10.211, 3.138, 23.596], [1.006, 4.886, 23.231], [6.567, 1.021, 18.452], [4.432, 9.006, 12.581], [6.15, 3.302, 19.465], [5.006, 1.394, 21.659], [5.007, 8.388, 21.658], [7.41, 6.638, 23.652], [2.152, 6.638, 23.658], [6.189, 6.389, 19.546], [7.726, 8.387, 21.834], [10.253, 1.391, 21.64], [6.522, 2.905, 16.58], [0.272, 5.907, 17.675], [10.254, 8.392, 21.642], [8.733, 7.761, 17.111], [5.692, 0.735, 14.368], [6.263, 8.386, 23.236], [5.712, 1.082, 16.388], [7.409, 3.139, 23.654], [1.005, 8.389, 23.229], [3.699, 6.7, 20.017], [3.594, 10.141, 22.141], [4.965, 10.141, 23.613], [6.517, 4.777, 14.1], [2.151, 10.139, 23.662], [0.363, 7.641, 16.596], [9.139, 6.66, 19.972], [4.961, 1.429, 19.539], [9.44, 1.805, 17.69], [10.212, 6.639, 23.596], [4.966, 6.64, 23.618], [0.668, 3.769, 13.952], [5.231, 8.159, 19.532], [2.339, 7.469, 16.524], [3.967, 6.292, 16.613], [3.688, 3.047, 19.999], [9.887, 4.942, 19.123], [8.843, 3.139, 22.122], [2.45, 2.924, 18.192], [2.478, 1.39, 21.846], [10.254, 4.886, 21.644], [0.091, 8.726, 14.875], [2.481, 8.392, 21.848], [5.004, 4.893, 21.658], [9.207, 10.294, 19.959], [10.21, 10.144, 23.595], [7.725, 1.388, 21.843], [8.811, 3.458, 15.22], [6.785, 8.123, 16.685], [4.741, 5.131, 13.182], [0.052, 2.646, 15.468], [4.52, 5.486, 9.203], [6.122, 6.098, 16.604], [6.126, 9.508, 13.453], [0.728, 5.088, 11.688], [4.779, 8.104, 17.527], [6.839, 10.058, 16.395], [1.752, 7.6, 19.495], [7.017, 8.759, 18.826], [6.499, 8.052, 14.67], [2.669, 9.698, 17.803], [1.672, 1.088, 18.737], [7.733, 2.68, 18.372], [7.075, 2.483, 13.635], [1.973, 9.74, 13.32], [1.592, 3.142, 16.506], [3.905, 5.426, 14.925]]}, "structure_after_r2SCAN": {"cell_angstrom": [10.5, 10.5, 29.0], "elements": "O O O O O Si Si O O O O O O O Si O O Si O O O Si Si Si Si O O Si O O O Si O Si O O O O O O O Si O O O Si O Si O O Si Si O O Si O Si O O Si Si O O O Si O Si O O Si O Si Hf Hf Hf Hf Hf O O O O Hf O O Hf O Hf Hf Hf O O O O Hf O Hf O O O O O O O O O O O O O O O Hf Hf O Hf O Hf O O O Hf O Hf O O O O Hf O Hf O Hf Hf Hf O O O O O O O O O Hf Sn Sn Ag O Sn O O O Ag O O Ag O Sn Ag O O O", "tags": "111011110011111000011110100010110000011011011000010000010010110001100001212121212122212122111222111222212211211212212212111122111111212212212211111111111111111111", "positions_angstrom": [[3.905, 4.865, 17.788], [2.007, 7.301, 10.377], [2.475, 4.805, 9.981], [6.349, 4.383, 5.816], [6.887, 8.829, 9.478], [2.099, 5.893, 11.238], [1.058, 3.592, 12.425], [5.517, 5.937, 11.457], [3.03, 7.819, 6.168], [0.044, 4.913, 8.547], [10.237, 0.373, 10.009], [8.418, 1.771, 11.695], [7.474, 9.677, 11.894], [7.77, 4.553, 11.231], [3.209, 9.946, 12.209], [4.617, 9.996, 6.337], [5.6, 1.878, 5.822], [1.66, 4.864, 8.603], [2.139, 3.711, 7.571], [3.161, 6.032, 12.379], [7.866, 7.148, 11.404], [7.927, 3.018, 10.761], [2.427, 8.652, 9.536], [7.954, 4.515, 6.08], [6.987, 5.926, 10.872], [3.749, 8.804, 8.517], [10.024, 2.492, 7.502], [2.183, 3.877, 5.95], [6.621, 2.7, 9.909], [4.959, 3.397, 7.896], [10.114, 10.443, 12.649], [9.954, 1.044, 11.476], [3.728, 3.622, 5.52], [8.817, 10.15, 6.217], [9.662, 0.844, 5.485], [1.021, 2.878, 5.354], [1.15, 9.013, 8.515], [5.114, 3.25, 12.407], [6.645, 6.26, 9.246], [2.187, 6.271, 8.008], [0.439, 2.304, 11.645], [3.883, 2.445, 11.748], [5.723, 0.973, 8.295], [9.382, 8.559, 10.008], [2.653, 9.753, 10.679], [6.803, 7.678, 8.367], [1.872, 5.429, 5.541], [10.202, 9.527, 8.999], [5.679, 7.827, 7.198], [3.702, 0.973, 12.308], [5.149, 3.364, 6.268], [10.038, 2.383, 5.874], [9.385, 9.998, 7.718], [8.171, 4.303, 7.696], [5.798, 0.552, 6.713], [4.082, 2.293, 10.111], [9.48, 3.697, 8.444], [8.848, 3.365, 5.334], [0.551, 0.722, 14.976], [4.233, 8.568, 7.003], [7.93, 8.632, 10.766], [9.222, 3.053, 9.828], [7.244, 10.468, 6.333], [8.555, 5.945, 5.564], [9.135, 7.288, 6.283], [2.64, 3.351, 12.165], [5.312, 2.313, 9.09], [8.223, 7.359, 7.642], [0.26, 7.228, 6.461], [1.817, 6.752, 6.496], [8.934, 8.699, 5.482], [0.563, 9.992, 13.934], [1.285, 1.483, 23.061], [5.211, 5.019, 19.417], [3.879, 3.233, 21.976], [9.194, 8.55, 18.946], [9.128, 6.733, 21.953], [4.308, 1.596, 17.48], [2.763, 4.982, 21.68], [9.185, 3.125, 19.798], [8.008, 4.984, 21.668], [10.632, 1.552, 19.305], [5.25, 3.237, 23.45], [7.692, 10.228, 23.486], [6.544, 1.482, 23.072], [1.088, 3.576, 19.131], [3.88, 6.735, 21.973], [7.466, 4.69, 15.702], [9.126, 10.233, 21.952], [2.436, 3.231, 23.497], [8.592, 4.62, 17.64], [0.528, 8.84, 18.068], [4.472, 10.168, 19.779], [6.545, 4.983, 23.07], [10.494, 3.233, 23.428], [1.289, 4.981, 23.063], [6.808, 1.118, 18.251], [4.502, 9.021, 12.482], [6.395, 3.393, 19.298], [5.289, 1.489, 21.491], [5.29, 8.483, 21.489], [7.693, 6.733, 23.484], [2.435, 6.734, 23.49], [6.427, 6.493, 19.375], [8.009, 8.482, 21.665], [10.537, 1.486, 21.471], [6.608, 3.045, 16.434], [0.492, 5.935, 17.491], [10.537, 8.487, 21.473], [8.92, 7.815, 16.973], [5.704, 0.784, 14.24], [6.546, 8.481, 23.068], [5.893, 1.179, 16.237], [7.693, 3.234, 23.486], [1.288, 8.484, 23.06], [3.941, 6.801, 19.848], [3.878, 10.236, 21.972], [5.249, 10.236, 23.444], [6.64, 4.861, 13.96], [2.434, 10.234, 23.494], [0.553, 7.678, 16.463], [9.39, 6.743, 19.802], [5.203, 1.529, 19.378], [9.695, 1.915, 17.468], [10.496, 6.734, 23.427], [5.249, 6.735, 23.449], [0.683, 3.627, 13.939], [5.452, 8.265, 19.377], [2.542, 7.602, 16.39], [4.153, 6.397, 16.497], [3.945, 3.133, 19.836], [10.115, 5.02, 18.966], [9.126, 3.234, 21.953], [2.677, 3.028, 18.03], [2.761, 1.486, 21.678], [10.537, 4.982, 21.475], [0.146, 8.639, 14.71], [2.764, 8.487, 21.68], [5.287, 4.988, 21.49], [9.449, 10.392, 19.777], [10.493, 10.239, 23.426], [8.008, 1.483, 21.675], [8.873, 3.383, 15.107], [6.976, 8.21, 16.56], [4.811, 5.129, 13.129], [0.101, 2.55, 15.524], [4.524, 5.474, 9.249], [6.291, 6.171, 16.491], [6.163, 9.537, 13.406], [0.761, 5.086, 11.738], [4.987, 8.208, 17.382], [7.027, 10.132, 16.153], [1.999, 7.748, 19.344], [7.23, 8.877, 18.66], [6.519, 8.04, 14.558], [2.891, 9.833, 17.578], [1.908, 1.175, 18.624], [7.954, 2.782, 18.178], [7.192, 2.479, 13.622], [2.042, 9.723, 13.285], [1.739, 3.121, 16.382], [4.018, 5.413, 14.874]]}, "run_times": ["melt and quench of 2 cells with the learned potential PET-MAD, 64 runs (162 atoms): 2,588 to 4,811 s each on 4 vCPUs (AMD EPYC, Intel Xeon).", "r²SCAN relaxation, 127 runs (162 atoms): 123 to 1,212 s each on 16 vCPUs (AMD EPYC, Intel Xeon).", "HSE06 single point, 3 runs (162 atoms): 427 to 565 s each on 16 vCPUs (AMD EPYC)."]}